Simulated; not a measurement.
{"formula": "YSc2Ga9", "space_group": "P4/mmm", "property": "orbital make-up of the electronic states", "method": {"name": "r²SCAN, with Löwdin's projections of the states", "program": "our DFT code", "known_error": "In our tests on 61 crystals, our DFT code and VASP agreed within 0.05 eV on a centre and 1 point on a share nine times in ten, but another choice of orbitals often changes a share by 10 to 60% of itself, and typically moves a centre by 0.1 eV, or by 0.3 for an early metal's d and 0.7 for a metal's p."}, "notes": ["Our DFT code projects the states on free atoms' orbitals, made orthogonal by Löwdin's method, and our own script averages over energy, so counts and shares are approximate.", "A shell's centre is the mean energy of the middle 80% of its filled states, over all its element's atoms, and its marks are the means around their 10% and 90% points. Its count includes its share of the bonds, so a formally empty shell has one too.", "Energies are from the Fermi level, and states are counted down to −17 eV. A shell may have gaps between its marks, so its centre is a mean and needn't be a level. Weight in a distant band can pull a mark far out, and the centre too.", "Densities of states are of both spins, and are converged to about 5%, except beside narrow peaks and in dips. Those at the Fermi level are averaged over about 0.1 eV, so beside a steep edge they take in its tail.", "The rest of the states lies in shells that aren't named, such as most elements' outer s, or in no orbital, as between the atoms. Most metals' empty p shells aren't projected on, so their neighbours' counts and shares take in part of that weight.", "The d shells of Y and Sc are wide enough to take in part of the neighbours' states, so their weight in the filled states and at the Fermi level can be too high."], "structure": {"cell": {"a": 4.135, "c": 12.381}, "sites": [["Y", "1a", 0, 0, 0], ["Sc", "2g", 0, 0, 0.3383], ["Ga", "1c", 0.5, 0.5, 0], ["Ga", "2e", 0, 0.5, 0.5], ["Ga", "2h", 0.5, 0.5, 0.3356], ["Ga", "4i", 0, 0.5, 0.1753]], "relaxed_in": "r²SCAN", "starting_structure": "a calculated one from the Alexandria database"}, "values": {"filled_shells": {"Y 4d": {"electrons_per_atom": 2.5, "centre_eV": -2.8, "lower_mark_eV": -6.9, "upper_mark_eV": -0.6}, "Sc 3d": {"electrons_per_atom": 2.1, "centre_eV": -2.24, "lower_mark_eV": -6.2, "upper_mark_eV": -0.4}, "Ga 4s": {"electrons_per_atom": 1.1, "centre_eV": -6.31, "lower_mark_eV": -9.8, "upper_mark_eV": -2.2}, "Ga 4p": {"electrons_per_atom": 2.0, "centre_eV": -3.66, "lower_mark_eV": -8.5, "upper_mark_eV": -0.9}}, "states_at_the_fermi_level_per_eV_per_atom": 0.41, "mean_states_per_eV_per_atom_in_ranges_from_the_fermi_level": {"−1.5 to 0 eV": 0.37, "−0.3 to 0 eV": 0.39, "0 to 0.3 eV": 0.35, "0 to 1.5 eV": 0.4}, "shares_at_the_fermi_level_percent": {"Ga 4p": 44, "Sc 3d": 22, "Ga 4s": 21, "Y 4d": 9, "the rest": 3}, "states_at_the_fermi_level_per_eV_per_atom_of_its_element": {"Y 4d": 0.43, "Sc 3d": 0.55, "Ga 4s": 0.12, "Ga 4p": 0.24}}, "ground_state": {"method": "r²SCAN", "program": "our DFT code", "energy_above_hull_meV_per_atom": 21, "magnetic_order": "none"}, "notes_on_the_results": {"notes": ["Within 1.5 eV of the Fermi level the density of states, per eV and atom and averaged over about 0.1 eV, is highest (0.56) at −1.45 eV. Within 1.5 eV of the Fermi level it is lowest (0.27) at +0.35 eV."]}, "run_times": {"this_property": ["Our DFT code, r²SCAN single point with density of states (12 atoms, 243 k-points, 1,536-point k-mesh for the density of states): 21 s on 16 vCPUs (AMD EPYC)."]}}